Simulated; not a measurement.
{"formula": "Zr2B3", "space_group": "Cmcm", "property": "optical response and colour of a metal", "method": {"name": "r²SCAN", "program": "dft", "known_error": "In our tests on 21 metals, its reflectance near 633 nm missed the measured one by 4 percentage points in the median, but by 19 to 28 in copper, TiN and AuAl₂, and in an earlier test by 38 in VN."}, "notes": ["The spectrum is that of independent particles, without local fields or spin–orbit coupling. The free electrons' damping isn't calculated, but taken as 0.1 eV. The transitions between bands are smeared by 0.1 eV, and their lifetimes, which would smooth peaks and dips, are left out.", "A reflectance is a flat surface's at normal incidence, and the colour is that of its mirror reflection in daylight. They and ε are means over polarisations. The film is free-standing and has that mean ε, and the sunlight is AM1.5G. The sphere is far smaller than the wavelength, and a value for a range is a mean over photon energy.", "The lowest plasmon is taken as the first energy at which ε₁ rises through zero with an ε₂ under 2, or under 5 if that zero is sharp. The strongest peak of energy loss can lie far higher. Over 8 eV ε₁ often grazes zero, so the plasmon can be many eV wide, and another zero could have counted. Its energy hasn't been tested against measurement."], "values": {"unscreened_plasma_energy_of_free_electrons_eV": 4.06, "least_unscreened_plasma_energy_over_polarisations_eV": 3.4, "polarisation_of_plasmon_and_onset": "along c", "lowest_plasmon_eV": 20.33, "interband_onset_eV": null, "reflectance_percent": {"450 nm": 48, "550 nm": 48, "633 nm": 50, "650 nm": 50}, "permittivity_at_633_nm": {"ε1": 5.7, "ε2": 19}, "interband_ε2": {"0.5 eV": 24, "0.75 eV": 31, "1 eV": 28, "1.25 eV": 23, "1.5 eV": 20, "2 eV": 19, "3 eV": 14, "5 eV": 9.5}, "colour_CIELAB": {"L*": 75, "a*": 0, "b*": 1, "C*": 1}, "sunlight_absorbed_by_an_opaque_piece_percent": 48, "daylight_through_a_10_nm_film_percent": 24, "width_of_hyperbolic_range_eV": 0.0, "absorption_of_a_small_sphere_in_water_um2_per_um3": {"400 to 700 nm": 13, "700 to 1350 nm": 5.7}, "mean_interband_ε2_from_800_to_2500_nm": 26}, "structure": {"cell": {"a": 3.541, "b": 20.433, "c": 3.198}, "sites": [["Zr", "4c", 0, 0.0674, 0.25], ["Zr", "4c", 0, 0.7982, 0.25], ["B", "4c", 0, 0.3873, 0.25], ["B", "4c", 0, 0.4776, 0.25], ["B", "4c", 0, 0.6581, 0.25]], "relaxed_in": "r²SCAN", "starting_structure": "a calculated one, made by putting other elements into a structure from the Materials Project or the Crystallography Open Database and relaxing it with the learned potential PET-OMat"}, "ground_state": {"method": "r²SCAN", "program": "dft", "energy_above_hull_meV_per_atom": 28, "magnetic_order": "none"}, "notes_on_the_results": {"notes": ["The free electrons' plasma energy is 4.06 eV (3.6 along a, 3.4 along b and 5.0 along c). The plasmon is given for light polarised along c, where the crystal conducts best. That polarisation's ε₁ first rises through zero at 1.29 eV, but with an ε₂ of 19 that is too damped to count as a plasmon. The lowest zero that is sharp, or has little loss, is the plasmon at 20.33 eV.", "Up to 8 eV, the mean ε₂ of the transitions between bands has a local peak of 30 at 0.8 eV. For light polarised along c, the ε₂ of the transitions between bands is already over 1 at 0.3 eV, the lowest energy that is looked at, so no onset is given. A clear window, in which it stays under 1 just above the plasmon, is looked for only where the plasmon lies under 5 eV.", "At 633 nm, depending on the polarisation, it reflects 48% along a, 49% along b and 52% along c, a contrast of 4 points.", "The absorption of a small sphere of it in water has no strong, clear peak between 0.5 and 5 eV, but rises to 45 μm² per μm³ by 5 eV. The sphere's plasmon needs ε₁ near −3.5 and a small ε₂.", "From 5.61 eV to 7.49 eV, ε₁ is negative for one polarisation and positive for another, and that is the widest of several such stretches. But to count as hyperbolic it has to be larger in size than ε₂ in both, and no such range is 0.05 eV wide. Within that stretch it comes nearest at 6.50 eV, where ε is −0.86 + 7.9i along a, 0.86 + 7.8i along b and 0.65 + 7.2i along c."]}, "run_times": {"this_property": ["r²SCAN single point with independent-particle optics (10 atoms, 576 k-points, 58 empty bands): 6.6 min on 4 vCPUs (AMD EPYC)."]}}